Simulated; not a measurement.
{"step": "H in the N vacancy → the vacancy + H on a nearby anion, in a cell of charge +2", "site": "a vacancy of N", "place": "1.9 Å into the h-BN from interface 1, monolayer WSe₂ under h-BN", "stack": "h-BN on monolayer WSe₂", "series": ["the reactions of one N vacancy (at N173, a vacancy of N) in a stack of h-BN on monolayer WSe₂, by the reagent"], "model": "The clean cell has 216 atoms and is 13.2 × 11.4 Å in the plane. It repeats 6 Å of monolayer WSe₂ and 10 Å of h-BN, with no vacuum. The periodic stack alternates unstrained monolayer WSe₂ with three layers of h-BN, which are turned to fit its cell and compressed by about 0.4%. No bond crosses the van der Waals gaps. Its atoms and its period were relaxed in r²SCAN+rVV10, from one relative shift of the layers.", "method": "Plane-wave PAW DFT in our DFT code, with waves that fade out about a cutoff of 510 eV and end at 561, the one k-point (¼, ¼, ¼) and 0.01 eV of Gaussian smearing. A model of springs sketched routes for this step, with its possible partners and the sides from which they meet. A learned potential followed those, and proposed 4 routes. The meta-GGA r²SCAN took a single point at each one's top, and relaxed the ends of each, with all atoms free in a fixed lattice. It ran a climbing-image nudged elastic band of five inner images on 3 of them, and the one with about the lowest top is given, with a preference for the named bonds and for low ends. That path dipped under an end, so it was run again from the dip. The screened hybrid HSE06 then relaxed that route's ends and band again. The values in the double range-separated hybrid HISS are single points on HSE06's structures. In this stack r²SCAN has rVV10 and HSE06 has D3(BJ), and the others have no dispersion. A charge's periodic images are removed by this study's own solution of Komsa and Pasquarello's model for layered dielectrics. A band edge is the bulk's in the same functional, lined up by the potential in its layer. In the model that corrects for periodic images, the sheet has its bulk crystal's permittivities over one layer's spacing, and a further 0.6 Å of vacuum, with smoothed edges, parts it from the insulator on each side. That width was fitted to the far atoms' potentials in 58 charged states of such stacks with glasses, and in five with h-BN. Every functional's start, top and end were solved with a search for lower electronic states. This is one step at one site of one model, and another mechanism can be lower. The energies have no vibrations, tunnelling or temperature.", "known_errors": "Against 10 measured activation energies of H₂'s reaction with dangling bonds and of the H's loss, with zero-point terms, HSE06 was 0.35 eV off on average (16% of their size). That missed our marks, but beat predicting no change between like cases. The others' mean misses were: HISS 0.36 eV (17%), r²SCAN 0.39 eV (18%). At the Si and Ge of a channel, its barriers counted from H₂ in the gas were on average 0.33 eV too low (21%), and its energies to free an H atom 0.48 eV too high (18%). Some of the measured barriers count from H₂ dissolved in the oxide, which could move that first error by 0.1 eV (6%) either way. Those are all in Si, SiGe, SiC or SiO₂, and no other material's, passivant's or step's energy was checked. In 162 cases drawn at random, a wider search from another seed found a top over 0.1 eV lower in r²SCAN for 11, by up to 1.05 eV (65% of its barrier). In 124 cases, VASP's r²SCAN barrier on the same structures differed by 0.01 eV on average (0.9%).", "conventions": "The reaction energy is the end's less the start's. Each is this route's own local minimum, with the reactants or the products side by side, and their lowest form can lie well under it. Atoms keep their numbers in the clean stack, but for added ones and the site's own H, which follow those, and z runs across the layers. Each near atom is given in one periodic image, so a bond may cross the cell's edge. An IAO charge is an atom's charge in our DFT code's intrinsic atomic orbitals. This thin cell's gap is wider than the bulk's, so it can hold a carrier on atoms that it would leave in a thick layer.", "bonds_in_HSE06": {"broken": ["B172–H217", "B178–H217"], "formed": ["N177–H217"]}, "barrier_eV": {"HSE06": 1.68, "HISS": 1.98, "r²SCAN": 1.53}, "reverse_barrier_eV": {"HSE06": 1.52, "HISS": 1.64, "r²SCAN": 1.25}, "reaction_energy_eV": {"HSE06": 0.16, "HISS": 0.33, "r²SCAN": 0.27}, "agreement_of_the_functionals": {"spread_of_the_barrier": "0.45 eV, or 27% of HSE06's barrier", "all_give_the_reaction_energy_one_sign": true}, "paths": {"HSE06": {"distance_along_it_angstrom": [0.0, 1.23, 2.63, 3.97, 4.99, 6.34, 7.44], "uncorrected_energy_eV": [0.0, 0.01, 0.17, 1.73, 0.39, 0.28, 0.27], "lengths_angstrom": {"B172–H217": [1.5, 1.5, 1.4, 1.52, 2.14, 2.19, 2.21], "N177–H217": [3.53, 3.49, 3.04, 1.57, 1.04, 1.03, 1.03], "B178–H217": [1.5, 1.49, 1.74, 2.35, 2.97, 3.23, 3.34], "N194–H217": [2.36, 2.36, 2.35, 2.4, 2.61, 2.56, 2.52]}}, "r²SCAN": {"distance_along_it_angstrom": [0.0, 0.97, 1.88, 3.09, 4.04, 5.05, 5.96], "uncorrected_energy_eV": [0.0, 0.02, 0.18, 1.6, 0.45, 0.39, 0.38], "lengths_angstrom": {"B172–H217": [1.53, 1.52, 1.43, 1.48, 2.11, 2.13, 2.15], "N177–H217": [3.45, 3.39, 2.92, 1.57, 1.04, 1.04, 1.04], "B178–H217": [1.53, 1.54, 1.69, 2.4, 3.03, 3.22, 3.3], "N194–H217": [2.4, 2.39, 2.36, 2.36, 2.56, 2.49, 2.48]}}}, "hydrogen's_vibrations_in_r²SCAN": {"moving_atoms_with_all_others_held": ["H217"], "harmonic_modes_per_cm": {"start": [724, 1073, 1142], "top": ["1131i", 1002, 1217], "end": [977, 1014, 3092]}, "zero_point_energy_to_add_eV": {"barrier": {"H": -0.045, "D": -0.032}, "reverse_barrier": {"H": -0.178, "D": -0.126}, "reaction_energy": {"H": 0.133, "D": 0.094}}}, "rates": {"about": "Estimates as (kT/h) exp(−barrier/kT), with any zero-point term above, and with no entropy or tunnelling. They are for atoms that already lie as at that end, so the supply of a reactant isn't in them. A barrier under 0.15 eV has none, nor has a path with no top between its ends, or an end that is held or that lies over a dip. The isotope ratio is from the harmonic partition functions of the modes above. An error of 0.1 eV is a factor of 18 at 125 °C, and of 6 at 400 °C.", "forward at 125 °C": {"log10_per_second": {"HSE06": -7.8, "HISS": -11.6, "r²SCAN": -5.9}, "spread_in_decades": 5.7, "rate_over_that_with_D_for_every_moving_H": 1.6}, "forward at 400 °C": {"log10_per_second": {"HSE06": 0.9, "HISS": -1.3, "r²SCAN": 2.0}, "spread_in_decades": 3.3, "rate_over_that_with_D_for_every_moving_H": 1.5}, "reverse at 125 °C": {"log10_per_second": {"HSE06": -4.1, "HISS": -5.6, "r²SCAN": -0.7}, "spread_in_decades": 4.9, "rate_over_that_with_D_for_every_moving_H": 4.6}, "reverse at 400 °C": {"log10_per_second": {"HSE06": 3.1, "HISS": 2.2, "r²SCAN": 5.1}, "spread_in_decades": 2.9, "rate_over_that_with_D_for_every_moving_H": 2.5}}, "electrons_in_HSE06": {"gap of monolayer WSe₂, eV": 1.75, "start": {"iao_charges": {"H217": -0.03, "B178": 0.49, "B145": 0.6, "B172": 0.49, "N194": -0.44}, "localised orbitals over the valence edge of monolayer WSe₂": [{"eV": 0.8, "spin": "both", "filling": 0.0, "largest_shares": {"B178": 0.27, "B172": 0.23, "H217": 0.21, "N179": 0.04}}]}, "top": {"iao_charges": {"H217": 0.2, "B178": 0.48, "B145": 0.48, "B172": 0.26, "N194": -0.43}, "localised orbitals over the valence edge of monolayer WSe₂": [{"eV": -0.21, "spin": "both", "filling": 0.0, "largest_shares": {"H217": 0.16, "B178": 0.15, "B145": 0.15, "B172": 0.09}}]}, "end": {"iao_charges": {"H217": 0.35, "B178": 0.39, "B145": 0.38, "B172": 0.31, "N194": -0.44}, "localised orbitals over the valence edge of monolayer WSe₂": [{"eV": 1.2, "spin": "both", "filling": 0.0, "largest_shares": {"B172": 0.16, "B178": 0.12, "B145": 0.12, "H217": 0.05}}]}}, "ends_in_HSE06": {"start": [{"atom": "H217", "bonds_angstrom": {"B178": 1.499, "B172": 1.501}, "bond_angles_degrees": [128.9]}, {"atom": "B178", "bonds_angstrom": {"N200": 1.37, "N179": 1.383, "H217": 1.499}, "bond_angles_degrees": [110.8, 118.2, 131.0]}, {"atom": "B145", "bonds_angstrom": {"N146": 1.34, "N140": 1.34}, "bond_angles_degrees": [144.1]}, {"atom": "B172", "bonds_angstrom": {"N194": 1.369, "N167": 1.384, "H217": 1.501}, "bond_angles_degrees": [110.6, 118.3, 131.1]}, {"atom": "N194", "bonds_angstrom": {"B172": 1.369, "B199": 1.445, "B193": 1.472}, "bond_angles_degrees": [114.8, 119.2, 125.9]}], "end": [{"atom": "H217", "bonds_angstrom": {"N177": 1.034}}, {"atom": "B178", "bonds_angstrom": {"N179": 1.408, "N200": 1.408}, "bond_angles_degrees": [121.6]}, {"atom": "B145", "bonds_angstrom": {"N146": 1.408, "N140": 1.409}, "bond_angles_degrees": [121.8]}, {"atom": "B172", "bonds_angstrom": {"N194": 1.417, "N167": 1.419}, "bond_angles_degrees": [119.6]}, {"atom": "N194", "bonds_angstrom": {"B172": 1.417, "B199": 1.448, "B193": 1.478}, "bond_angles_degrees": [117.1, 120.6, 122.2]}]}, "near_atoms_in_HSE06_angstrom": {"start": {"H217": [-0.36, 0.65, -1.38], "B172": [0.53, -0.56, -1.4], "N177": [0.42, -0.47, 1.87], "B174": [-0.52, 0.62, 1.89], "B178": [0.02, 2.1, -1.41], "B145": [-2.24, 0.28, -1.46], "N194": [1.85, -0.19, -1.4], "N167": [-0.06, -1.81, -1.41], "B195": [1.84, -0.2, 1.91], "B168": [-0.05, -1.84, 1.91], "N200": [1.39, 2.24, -1.41], "N140": [-2.41, -1.05, -1.44], "B199": [2.35, 1.16, -1.41], "B139": [-1.46, -2.14, -1.42], "N179": [-0.99, 3.04, -1.42], "N146": [-2.89, 1.45, -1.44], "N198": [2.78, -1.29, 1.92], "B193": [2.81, -1.31, -1.4], "B166": [0.91, -2.94, -1.41], "B151": [-2.42, 2.82, -1.42], "N190": [2.31, -2.65, -1.4], "N65": [3.73, 1.43, -1.4], "N59": [4.2, -1.02, -1.39], "Se33": [-0.71, 0.53, -4.76], "B64": [4.67, 0.34, -1.38]}, "top, those over 0.1 Å from the start": {"H217": [0.0, 0.0, 0.0], "B172": [0.56, -0.66, -1.25], "N177": [0.29, -0.34, 1.51], "B174": [-0.65, 0.76, 1.82], "B178": [0.12, 1.95, -1.31], "B145": [-1.96, 0.15, -1.31], "N194": [1.93, -0.34, -1.39], "N167": [0.05, -1.97, -1.38], "B195": [1.75, -0.08, 1.72], "B168": [-0.17, -1.74, 1.73], "N200": [1.48, 2.08, -1.36], "N140": [-2.29, -1.18, -1.35], "B199": [2.44, 1.0, -1.39], "B139": [-1.35, -2.28, -1.38], "N179": [-0.89, 2.89, -1.34], "N146": [-2.75, 1.28, -1.34], "N198": [2.66, -1.17, 1.8], "B193": [2.89, -1.45, -1.44], "B166": [1.01, -3.08, -1.44], "B151": [-2.31, 2.66, -1.35], "N190": [2.41, -2.8, -1.45], "N65": [3.83, 1.28, -1.42], "N59": [4.29, -1.16, -1.44], "Se33": [-0.57, 0.53, -4.75], "B64": [4.78, 0.19, -1.42]}, "end, those over 0.1 Å from the start": {"H217": [0.42, -0.47, 0.66], "B172": [0.32, -0.38, -1.54], "N177": [0.4, -0.45, 1.69], "B174": [-0.59, 0.69, 1.93], "B178": [-0.12, 2.05, -1.47], "B145": [-2.01, 0.41, -1.48], "N194": [1.71, -0.11, -1.47], "N167": [-0.14, -1.72, -1.48], "N200": [1.27, 2.29, -1.45], "N140": [-2.45, -0.93, -1.46], "B199": [2.24, 1.24, -1.46], "B139": [-1.54, -2.04, -1.47], "B193": [2.69, -1.22, -1.46], "B166": [0.82, -2.84, -1.46], "N190": [2.22, -2.57, -1.43], "N65": [3.64, 1.5, -1.42], "N59": [4.1, -0.94, -1.42], "Se33": [-0.56, 0.55, -4.79], "B64": [4.59, 0.42, -1.41]}}, "other_routes_in_r²SCAN": ["Its top lies 0.00 eV over the given one's.", "Its top lies 0.01 eV over the given one's."], "run_times": ["r²SCAN relaxation in our DFT code (216 atoms): 44 s on 16 vCPUs (AMD EPYC).", "r²SCAN single point with a search for lower states in our DFT code, 4 runs (216 atoms): 251 to 712 s each on 16 vCPUs (AMD EPYC, Intel Xeon).", "sketches of the reaction's routes from a model of springs: 5 s on 2 vCPUs (AMD EPYC).", "searches for saddles and their ends with a learned potential, and not DFT (216 atoms): 47 s on one shared H100.", "r²SCAN single point in our DFT code, 4 runs (216 atoms): 38 to 84 s each on 16 vCPUs (AMD EPYC, Intel Xeon 6975P-C).", "r²SCAN relaxation of a reaction's end in our DFT code, 10 runs (216 atoms): 64 to 657 s each on 16 vCPUs (AMD EPYC, Intel Xeon, Intel Xeon 6975P-C).", "r²SCAN elastic band in our DFT code, 4 runs (216 atoms): 675 to 1,086 s each on 16 vCPUs (AMD EPYC, AMD EPYC 9755, Intel Xeon).", "HSE06 relaxation in our DFT code (216 atoms): 590 s on 16 vCPUs (AMD EPYC).", "HSE06 single point with a search for lower states in our DFT code (216 atoms): 38 s on one H200.", "HSE06 relaxation of a reaction's end in our DFT code, 2 runs (216 atoms): 646 to 947 s each on 16 vCPUs (Intel Xeon).", "HSE06 elastic band in our DFT code (216 atoms): 2,914 s on 32 vCPUs (Intel Xeon).", "HSE06 single point with a search for lower states in our DFT code, 3 runs (216 atoms): 690 to 922 s each on 32 vCPUs (AMD EPYC, Intel Xeon).", "HISS single point with a search for lower states in our DFT code, 3 runs (216 atoms): 716 to 903 s each on 32 vCPUs (AMD EPYC).", "HISS single point with a search for lower states in our DFT code (216 atoms): 53 s on one H200.", "r²SCAN displacements of hydrogen in our DFT code, 3 runs (216 atoms): 177 to 1,523 s each on 16 vCPUs (Intel Xeon)."]}